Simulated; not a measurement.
{"step": "SiH2I2* → SiH2I* + I*", "covered_by": "PF3*, 3 in the cell, or 2.6 a nm²", "face": "NiSi(111)", "about": "Part of a network of reactions for the thermal atomic layer deposition of NiSi on itself. The slab was cut from the crystal at rev-vdW-DF2's lattice (a = 5.156, b = 3.364, c = 5.600 Å), and is 8.2 Å thick, with its lowest 57% of atoms held and Ni and Si outermost. In rev-vdW-DF2 it had the lowest surface energy, by only 1 to 3%, of 39 endings of 9 low-index faces that aren't polar, each in its smallest cell, at chemical potentials midway between those of the film's equilibria with its two neighbouring solids. In rev-vdW-DF2's tests of this slab with Cl, CO and an adatom, a finer k-mesh than the energies' moved an energy of adsorption by up to 0.01 eV (0.8%), a wider cell (where the site was the same) by 0.009 eV (0.7%), and more held layers by 0.03 eV (2.3%), where the percentages are of those energies' mean size.", "method": "Plane-wave PAW DFT in our DFT code. rev-vdW-DF2 made the structures and vibrations, from starts that learned potentials proposed, and r²SCAN+rVV10, optB88-vdW and RPBE are single points on those structures. optB88-vdW is close kin to rev-vdW-DF2, so their agreement shows little. RPBE has no dispersion, so it binds large fragments too weakly, to the slab and to each other. A star marks what is adsorbed. Energies are electronic, with no zero-point energy unless they say so. PET-MAD ran with D3 dispersion. The slab is Ni42Si48, with its lowest 51 atoms held, in a cell of 1.16 nm² by 27.5 Å, with a dipole correction. Its k-mesh is 2×2 shifted for structures and 3×3 shifted for energies, which are extrapolated from a Gaussian smearing of 0.2 eV. Each energy had a search for lower electronic states. rev-vdW-DF2's also tested for a magnet, and the other methods have spin only where it found one. In a bond or a structure the slab's atoms are marked (s) and the layer's (l), and z is from the slab's highest atom under the layer alone. Atoms count as bonded within 1.22 times the sum of their covalent radii plus 0.1 Å, and hollows of different stacking aren't told apart. Wavenumbers are with the slab held still, so by the reduced mass the stretch of a bond to one of its atoms is too low, by up to about half where that atom is much the lighter. The layer is held still too, so the stretch of a heavy atom's bond to one of its light atoms can be several times too low. The layer's copies are spectators, and whatever the equation names is added to them. Every structure has that same count, which stay whole on the slab but are arranged anew, and its energy is taken against the layer alone, as its own search arranged it, which needn't be the lowest way. What is added can squeeze the spectators into the rest of a small cell, which can cost more than on a wide face at this coverage. Only a metal atom that is added, bare or in a complex, may bond to spectators, and not if one of its ligands is their like. Any other bond to one counts as another species, and so as another step. Whether such a layer would form, or last at a process's temperature, isn't tested here. Each reactant and product is at its lowest found, in a cell of its own with the whole layer. But SiH2I2* was sought by landing the free molecule, so a lower form may lie behind a barrier. A path may pass through such a form, and the values still count from the given one.", "the_layer_alone_in_rev-vdW-DF2": {"copies_by_their_bonds": {"P to 1 Ni": 3}}, "search": "The learned potential PET-MAD began 18 scans and 40 guesses with the bonds half made, tried tops in 64 further arrangements of the spectators, and refined the lowest. DFT tried 2 of its lowest paths, and a lower one may exist. Moves between sites, of the spectators too, are taken to be faster than the step.", "known_errors": ["Against 15 barriers of small molecules on Ru, Rh, Ir and NiAl, derived from measurements (three are those of functionals that match molecular beams, one of them RPBE), the mean absolute error was 0.41 eV (46% of the mean size) in rev-vdW-DF2, 0.50 (55%) in r²SCAN+rVV10, 0.35 (39%) in optB88-vdW and 0.16 (18%) in RPBE. On average rev-vdW-DF2 put the 7 from the gas 0.56 eV (77%) too low, the 5 splittings on the surface 0.29 eV (31%) too low and the 3 recombinations 0.28 eV (22%) too high. In rev-vdW-DF2, 29 differences between them of over 0.2 eV (0.87 on average) were 58% off, and 86% had the right sign. So rev-vdW-DF2 missed our pass mark (0.2 eV and 25%, with differences under 50% off and 85% right in sign). RPBE met it. Trends between faces are barely tested. No measured case had a halogen, a precursor or a large ligand, or was on Mo or a silicide.", "That check is of clean faces. Among spectators only two values were checked, water's binding among O on Ru and CO's barrier to burning among O on Rh (with 0.44 of a layer, against the measured 0.5), and the mean absolute error was 0.18 eV (20% of the mean size) in rev-vdW-DF2, 0.33 (37%) in r²SCAN+rVV10, 0.18 (21%) in optB88-vdW and 0.27 (30%) in RPBE. These are too few for a pass.", "A lower arrangement may exist. A fragment that is no step's reactant has seldom had such a start.", "Of 161 random states and tops on covered faces, a search twice as long from another seed found one lower by over 0.1 eV for 29 (18%), by 1.12 eV at most, and only a higher one for 25. It found one for 1 of the 2 that had none.", "In 14 random cases with no spin in the narrower cells, VASP's r²SCAN+rVV10 gave the saddles' heights over their two ends within 0.008 eV of this program's on average (1.0% of their mean size), and 0.04 eV at worst."], "outcome": "The top is a saddle that was converged on DFT's forces, with a negative curvature along its mode. DFT relaxations from its two sides gave the structures before and after it. Those could stop at 0.05 eV/Å, so either may be a shelf and no true minimum.", "top_above_the_reactants_eV": {"covered": {"rev-vdW-DF2": 0.54, "r²SCAN+rVV10": 0.64, "optB88-vdW": 0.52, "RPBE": 0.95, "range": "0.43 eV, 65% of their mean size (0.12 eV without RPBE)"}}, "top_above_the_free_molecule_eV": {"covered": {"rev-vdW-DF2": 0.07, "r²SCAN+rVV10": 0.14, "optB88-vdW": -0.06, "RPBE": 1.31, "range": "1.37 eV, 347% of their mean size (0.20 eV without RPBE)", "signs": "differ"}}, "top_above_the_products_eV": {"covered": {"rev-vdW-DF2": 2.07, "r²SCAN+rVV10": 2.42, "optB88-vdW": 2.05, "RPBE": 1.72, "range": "0.70 eV, 34% of their mean size (0.37 eV without RPBE)"}}, "reaction_energy_eV": {"covered": {"rev-vdW-DF2": -1.54, "r²SCAN+rVV10": -1.78, "optB88-vdW": -1.52, "RPBE": -0.77, "range": "1.01 eV, 72% of their mean size (0.26 eV without RPBE)", "signs": "agree"}, "clean": {"rev-vdW-DF2": -1.49, "r²SCAN+rVV10": -1.64, "optB88-vdW": -1.49, "RPBE": -1.46}}, "rates": {"about": "By transition-state theory, at kT/h over the highest in free energy of the top and the two sides, with no tunnelling, diffusion or count of equivalent paths. Where two fragments meet, a constant is per site, and is to be multiplied by both coverages. The adsorbate's atoms vibrate harmonically on a rigid slab, with imaginary modes and those under 50 cm⁻¹ raised to that, which understates the entropy of what is loosely bound. They leave out the layer's own vibrations and the entropy of its arrangements.", "°C": [200, 300, 400], "forward": {"rev-vdW-DF2_zero_point_change_to_the_top_eV": -0.06, "rev-vdW-DF2_prefactor_over_the_top_at_300_°C_per_s": "4.7e+12", "log10_rate_constant_per_s": {"rev-vdW-DF2": [7.6, 8.5, 9.2], "r²SCAN+rVV10": [6.4, 7.6, 8.4], "optB88-vdW": [7.7, 8.6, 9.3], "RPBE": [3.2, 4.9, 6.1], "range": [4.5, 3.7, 3.2], "range_without_RPBE": [1.3, 1.0, 0.9]}}, "backward": {"rev-vdW-DF2_zero_point_change_to_the_top_eV": -0.06, "rev-vdW-DF2_prefactor_over_the_top_at_300_°C_per_s": "1.6e+13", "log10_rate_constant_per_s": {"rev-vdW-DF2": [-8.3, -4.5, -1.8], "r²SCAN+rVV10": [-12.0, -7.5, -4.4], "optB88-vdW": [-8.0, -4.3, -1.6], "RPBE": [-4.6, -1.4, 0.8], "range": [7.4, 6.1, 5.2], "range_without_RPBE": [4.0, 3.2, 2.8]}}, "from_the_gas": {"about": "Of an ideal gas that is trapped at every collision, and then either leaves or takes this step, on 15 sites a nm². It assumes a free way to where the path begins, which may be a ready hole in the layer, so the real chance may be orders of magnitude lower.", "collisions_per_site_and_s_at_10_Pa": [4800.0, 4400.0, 4000.0], "log10_chance_per_collision_if_the_way_in_is_free": {"rev-vdW-DF2": [-5.0, -4.7, -4.5], "r²SCAN+rVV10": [-5.6, -5.2, -4.9], "optB88-vdW": [-3.6, -3.5, -3.5], "RPBE": [-18.2, -15.6, -13.8], "range": [14.6, 12.1, 10.3], "range_without_RPBE": [2.0, 1.7, 1.4]}}}, "in_rev-vdW-DF2": {"apart": {"SiH2I2*": "I to 1 Si", "I*": "I to 1 Si", "SiH2I*": "Si to 1 Si; I to 1 Si"}, "along_the_path": {"before": {"eV_against_the_top_on_the_structures_mesh": -0.33, "parting_Si2–I5_Å": 2.52, "bonded": "I to 1 Si"}, "top": {"eV_against_the_top_on_the_structures_mesh": 0.0, "parting_Si2–I5_Å": 2.85, "bonded": "I to 1 Si"}, "after": {"eV_against_the_top_on_the_structures_mesh": -1.68, "parting_Si2–I5_Å": 5.27, "bonded": "Si to 1 Si; I to 1 Si"}}, "at_the_top": {"bonds_to_the_slab_Å": {"I5–Si(s)": [2.74]}, "own_bonds_Å": {"I1–Si2": 2.43, "Si2–H3": 1.47, "Si2–H4": 1.49, "Si2–I5": 2.85}, "bader_charge_e": 0.05, "bader_charges_e": {"I1": -0.45, "Si2": 2.01, "H3": -0.6, "H4": -0.62, "I5": -0.29}, "work_function_eV": {"the_layer_alone": 5.04, "with_it": 4.73}, "wavenumbers_cm-1": "182i 15 27 36 50 61 97 123 353 392 511 553 638 2030 2228", "to_the_nearest_spectators_Å": ["I5–F(l) 3.40", "I1–F(l) 3.77", "Si2–F(l) 3.80"], "structure_Å": "I1 0.00 0.00 4.57; Si2 -1.02 -0.27 2.38; H3 -1.55 -1.62 2.12; H4 -0.56 0.74 1.38; I5 -3.57 0.96 2.61; Si(s) -3.89 1.36 -0.08; F(l) -3.59 -2.42 3.04; F(l) 3.17 0.49 2.58; F(l) 0.66 -3.63 2.96"}}, "notes": ["On the clean face's lowest proposed path DFT found no saddle, as it only falls towards the products, so there is no top to compare.", "In RPBE the reactant lies above the free molecule at this structure, so barriers and rates from that state mean little there."], "doubts": ["The barrier to getting through the layer from the gas has no estimate here, and may be what limits this step.", "Some of these results are doubtful; see the notes after them."], "notes_on_the_results": {"doubts": ["On PET-MAD 25 of 56 starts of SiH2I2* broke up, so it may split where it reaches the slab, as most of those starts put it in a ready hole in the layer. Its state is only the lowest that stayed whole.", "In rev-vdW-DF2 1 of 3 starts of SiH2I2* on the clean face didn't stay as they were. The lowest of those became SiH2I* + I*, 1.44 eV below the given state, which may be short-lived."]}, "run_times": ["a search for a fragment's layers with the learned potential PET-MAD (126 atoms): 3,081 s on 16 vCPUs (AMD EPYC).", "anneals by molecular dynamics, and relaxations with a learned potential, and not DFT (102 atoms): 28 s on one shared H100.", "relaxations with a learned potential, and not DFT (102 atoms): 2 s on one shared H100.", "rev-vdW-DF2 relaxation of a slab in our DFT code, 5 runs (102 atoms): 90 to 121 s each on 16 vCPUs (AMD EPYC).", "rev-vdW-DF2 single point on a slab in our DFT code, with a search for lower electronic states, 4 runs (102 to 107 atoms): 22 to 635 s each on 16 vCPUs (AMD EPYC, Intel Xeon).", "a search for a fragment's poses with the learned potential PET-MAD (95 atoms): 556 s on 16 vCPUs (AMD EPYC).", "a search for a step's saddles with the learned potential PET-MAD, 2 runs (95 to 107 atoms): 1,350 to 2,267 s each on 16 vCPUs (AMD EPYC).", "a search for a fragment's poses among spectators with the learned potential PET-MAD (107 atoms): 588 s on 16 vCPUs (AMD EPYC).", "rev-vdW-DF2 search for a saddle and its ends in our DFT code, with the learned potential PET-MAD choosing the steps (107 atoms): 1,464 s on 16 vCPUs (AMD EPYC).", "r²SCAN+rVV10 single point on a slab in our DFT code, with a search for lower electronic states, 2 runs (102 to 107 atoms): 204 to 429 s each on 16 vCPUs (Intel Xeon).", "optB88-vdW single point on a slab in our DFT code, with a search for lower electronic states, 2 runs (102 to 107 atoms): 57 to 190 s each on 16 vCPUs (AMD EPYC, Intel Xeon).", "RPBE single point on a slab in our DFT code, with a search for lower electronic states, 2 runs (102 to 107 atoms): 80 to 108 s each on 16 vCPUs (Intel Xeon).", "rev-vdW-DF2 force constants of an adsorbate by finite differences in our DFT code (107 atoms): 751 s on 16 vCPUs (Intel Xeon)."]}